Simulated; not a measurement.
{"formula": "AgPbOBr", "space_group": "P4/nmm", "property": "lattice thermal conductivity", "of": {"temperature_K": 300}, "method": {"name": "harmonic phonons by finite displacements in r²SCAN+rVV10", "program": "Our DFT code for the forces and phonopy 4.13 for the interpolation, with our own scripts for the force constants and sums", "known_error": "In our tests of r²SCAN, 11 of 136 crystals with a measured structure had an imaginary mode, and in 7 crystals whose lowest mode was at 20i to 73i cm⁻¹, VASP's lay within 9 cm⁻¹ of it."}, "notes": ["The vibrations are calculated without spin–orbit coupling, which can shift them with such heavy atoms.", "The remaining notes are on the crystal's structure and ground state.", "r²SCAN+rVV10 puts Cu's and Ag's filled d levels too high, so such a compound's gap is typically 0.8 to 1.5 eV too narrow, and can close."], "caution": "Some of these results are doubtful; see the notes after them.", "structure": {"origin_choice": 2, "cell": {"a": 3.914, "c": 13.8}, "sites": [["Ag", "2c", 0.25, 0.25, 0.4228], ["Pb", "2c", 0.25, 0.25, 0.9118], ["O", "2a", 0.75, 0.25, 0], ["Br", "2c", 0.25, 0.25, 0.6247]], "relaxed_in": "r²SCAN+rVV10", "starting_structure": "a calculated one from the Materials Project"}, "values": {"conductivity_W_per_m_K": null}, "ground_state": {"method": "r²SCAN+rVV10", "program": "our DFT code", "energy_above_hull_meV_per_atom": 86, "magnetic_order": "none"}, "notes_on_the_results": {"notes": ["No conductivity was calculated, since the Boltzmann equation needs every phonon to be real.", "There are imaginary modes at 4 of the 6 wavevectors that were calculated. The lowest calculated mode is 35i cm⁻¹ at X. It has 97% of its kinetic energy on Br, and moves the atoms mostly perpendicular to c. Br moves furthest. So the crystal would distort at 0 K, unless zero-point motion prevents it. Heat can make such a structure stable, which harmonic phonons can't show."]}, "run_times": {"this_property": ["Our DFT code, r²SCAN+rVV10 single point (8 atoms, 256 k-points): 13 s on 4 vCPUs (AMD EPYC).", "Our DFT code, r²SCAN+rVV10 single point, 24 runs: from 13 s (8 atoms, 256 k-points) to 30 s (16 atoms, 128 k-points) on 16 vCPUs (AMD EPYC), summing to 9.3 min.", "Our DFT code, r²SCAN DFPT permittivity and Born charges with their ground state (8 atoms, 196 k-points, 676-point k-mesh for the density and further k-points of its own for the field's response): 45 s on 16 vCPUs (AMD EPYC).", "phonopy, phonon spectrum and thermal properties from given force constants (8 atoms): 2 s on 4 vCPUs (AMD EPYC).", "phonopy, phonon density of states from given force constants (8 atoms): 1 s on 4 vCPUs (AMD EPYC).", "Together these used 2.7 vCPU-hours."]}}